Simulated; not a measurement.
{"formula": "Ta4Ga2CN", "space_group": "P-3m1", "property": "optical response and colour of a metal", "method": {"name": "r²SCAN", "program": "dft", "known_error": "In our tests on 21 metals, its reflectance near 633 nm missed the measured one by 4 percentage points in the median, but by 19 to 28 in copper, TiN and AuAl₂, and in an earlier test by 38 in VN."}, "notes": ["The spectrum is that of independent particles, without local fields or spin–orbit coupling. The free electrons' damping isn't calculated, but taken as 0.1 eV. The transitions between bands are smeared by 0.1 eV, and their lifetimes, which would smooth peaks and dips, are left out.", "A reflectance is a flat surface's at normal incidence, and the colour is that of its mirror reflection in daylight. They and ε are means over polarisations. The film is free-standing and has that mean ε, and the sunlight is AM1.5G. The sphere is far smaller than the wavelength, and a value for a range is a mean over photon energy. The dip is the lowest clear local minimum from 390 to 750 nm, and its place is only rough.", "The lowest plasmon is taken as the first energy at which ε₁ rises through zero with an ε₂ under 2, or under 5 if that zero is sharp. The strongest peak of energy loss can lie far higher. Over 8 eV ε₁ often grazes zero, so the plasmon can be many eV wide, and another zero could have counted. Its energy hasn't been tested against measurement."], "structure": {"cell": {"a": 3.025, "c": 14.012}, "sites": [["Ta", "2d", "1/3", "2/3", 0.0905], ["Ta", "2d", "1/3", "2/3", 0.4029], ["Ga", "2d", "1/3", "2/3", 0.7526], ["C", "1a", 0, 0, 0], ["N", "1b", 0, 0, 0.5]], "relaxed_in": "r²SCAN", "starting_structure": "a calculated one from the Open Quantum Materials Database"}, "values": {"unscreened_plasma_energy_of_free_electrons_eV": 4.14, "least_unscreened_plasma_energy_over_polarisations_eV": 1.95, "polarisation_of_plasmon_and_onset": "across c", "lowest_plasmon_eV": 20.98, "interband_onset_eV": null, "reflectance_percent": {"450 nm": 49, "550 nm": 53, "633 nm": 54, "650 nm": 54}, "permittivity_at_633_nm": {"ε1": 6.8, "ε2": 25}, "dip_in_reflectance": {"wavelength_nm": 470, "reflectance_percent": 49}, "interband_ε2": {"0.5 eV": 34, "0.75 eV": 30, "1 eV": 26, "1.25 eV": 25, "1.5 eV": 22, "2 eV": 24, "3 eV": 21, "5 eV": 8.7}, "colour_CIELAB": {"L*": 77, "a*": 0, "b*": 2, "C*": 2}, "sunlight_absorbed_by_an_opaque_piece_percent": 46, "daylight_through_a_10_nm_film_percent": 20, "width_of_hyperbolic_range_eV": 0.0, "absorption_of_a_small_sphere_in_water_um2_per_um3": {"400 to 700 nm": 10, "700 to 1350 nm": 4.7}, "mean_interband_ε2_from_800_to_2500_nm": 27}, "ground_state": {"method": "r²SCAN", "program": "dft", "energy_above_hull_meV_per_atom": 89, "magnetic_order": "none"}, "notes_on_the_results": {"notes": ["The free electrons' plasma energy is 4.14 eV (4.9 across c and 2.0 along c). The plasmon is given for light polarised across c, where the crystal conducts best. That polarisation's ε₁ first rises through zero at 0.98 eV, but with an ε₂ of 28 that is too damped to count as a plasmon. The lowest zero that is sharp, or has little loss, is the plasmon at 20.98 eV.", "Up to 8 eV, the mean ε₂ of the transitions between bands has a local peak of 11 at 6.4 eV. For light polarised across c, the ε₂ of the transitions between bands is already over 1 at 0.3 eV, the lowest energy that is looked at, so no onset is given. A clear window, in which it stays under 1 just above the plasmon, is looked for only where the plasmon lies under 5 eV.", "At 633 nm, depending on the polarisation, it reflects 56% across c and 50% along c, a contrast of 6 points.", "The absorption of a small sphere of it in water has no strong, clear peak between 0.5 and 5 eV, but rises to 54 μm² per μm³ by 5 eV. The sphere's plasmon needs ε₁ near −3.5 and a small ε₂.", "From 2.90 eV to 4.93 eV, ε₁ is negative for one polarisation and positive for another, and that is the widest of several such stretches. But to count as hyperbolic it has to be larger in size than ε₂ in both, and no such range is 0.05 eV wide. Within that stretch it comes nearest at 3.88 eV, where ε is −2.9 + 13i across c and 3.0 + 13i along c."]}, "run_times": {"this_property": ["r²SCAN single point with independent-particle optics (8 atoms, 588 k-points, 100 bands, k·p interpolation between the k-points): 67 s on 4 vCPUs (AMD EPYC)."]}}